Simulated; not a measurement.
{"formula": "CrSnO4", "space_group": "P2_1/c", "property": "effective masses", "method": {"name": "r²SCAN+U without spin–orbit coupling or phonons, as the bare bands' conductivity masses, averaged over each edge's carriers at 300 K", "program": "The DFT code and BoltzTraP2 26.3.1", "known_error": "We have no test on magnets, whose masses depend strongly on the functional and the U."}, "notes": ["A carrier's mass is the harmonic mean over directions.", "The distance to the next band is the least at one k-point, among the states within 0.1 eV of the edge.", "A density-of-states mass is that of one band with both spins which would hold as many carriers.", "The moments are held in their order, which a real crystal may have lost at 300 K. Another order, even of nearly the same energy, can halve or double a heavy mass.", "These masses can depend strongly on the U, and with the same U two codes differed by a quarter in one of our tests. Real carriers in such a crystal may hop as small polarons, which are left out.", "Coordinates of k are in the reciprocal axes of the conventional cell.", "The remaining notes are on the crystal's structure and ground state.", "r²SCAN+U can choose the wrong magnetic order, or give one to a crystal that really has none."], "caution": "Some of these results are doubtful; see the notes after them.", "values": {"electron_mass_mₑ": 2.0, "electron_masses_by_direction_mₑ": {"at 14° from [10−1]": 1.2, "along b": 2.7, "at 14° from [101]": 3.7}, "electron_density_of_states_mass_mₑ": 2.1, "effective_density_of_conduction_states_at_300_K_per_cm3": 7.7e+19, "conduction_bottom_at": "near k = (0.08, 0, 0.3)", "distance_to_the_next_conduction_band_of_its_spin_eV": 0.21, "distance_to_the_conduction_bottom_of_the_other_spin_eV": 1.81, "hole_mass_mₑ": 2.8, "hole_masses_by_direction_mₑ": {"at 16° from c": 2.1, "along b": 2.2, "at 16° from the normal to the bc plane": 7.0}, "hole_density_of_states_mass_mₑ": 3.1, "effective_density_of_valence_states_at_300_K_per_cm3": 1.4e+20, "valence_top_at": "near k = (0.5, 0, −0.43)", "distance_to_the_next_valence_band_of_its_spin_eV": 0.0, "distance_to_the_valence_top_of_the_other_spin_eV": 0.45}, "structure": {"cell": {"a": 5.484, "b": 4.6, "c": 5.497, "beta": 111.43}, "sites": [["Cr", "2a", 0, 0, 0], ["Sn", "2d", 0.5, 0, 0.5], ["O", "4e", 0.1345, 0.2089, 0.3377], ["O", "4e", 0.339, 0.6743, 0.6371]], "relaxed_in": "r²SCAN+U (U = 1 eV on Cr)", "starting_structure": "a calculated one from the Alexandria database"}, "ground_state": {"method": "r²SCAN+U", "program": "dft", "energy_above_hull_meV_per_atom": 69, "magnetic_order": "ferromagnetic"}, "notes_on_the_results": {"notes": ["HSE06 puts the conduction bottom at Γ, so the electrons' masses may differ from these.", "HSE06 puts the valence top at Γ, so the holes' masses may differ from these.", "The gap of these bands, 0.34 eV, is well under HSE06's, 1.71, but HSE06 can overstate the gaps of such compounds, so either may be the nearer.", "The real crystal may be a metal, without these band edges.", "The remaining notes are on the crystal's structure and ground state.", "In our tests on oxides of tetravalent or pentavalent Cr, so narrow a gap in r²SCAN with a U was typically a quarter of HSE06's. So it may be several times too narrow, though the only one that we could set against measurement was too wide."]}, "run_times": {"this_property": ["r²SCAN+U single point with band energies, 6 runs (12 atoms, 288 k-points, spin-polarised): from 12 s (bands at 2 k-points) to 28 s (bands at 320 k-points) on 16 vCPUs (AMD EPYC), summing to 1.9 min.", "BoltzTraP2, band interpolation and Boltzmann transport (12 atoms, 6 bands, 651 irreducible k-points): 16 s on 4 vCPUs (AMD EPYC).", "Together these used 31 vCPU-minutes."]}}